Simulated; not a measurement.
{"formula": "Zr4AuSnC2", "space_group": "P-6m2", "property": "magnetic ground state among collinear orders", "method": {"name": "r²SCAN", "program": "dft", "known_error": "On metals with no moment on V to Ni or in an f shell in our tests, it told rightly whether a magnet has a net moment or is an antiferromagnet in 4 of 7, gave moments to 7 of 18 that have no magnetic order, and made weak magnets' moments several times too large. Its competing phases and elements may have used any of our builds. Put on one zero, their energies agreed within 0.13 meV per atom in nine of ten, but about one magnetic run in fifty ended in another state."}, "notes": ["The moments are spins alone, and a site's is that within a sphere whose radius is about 0.4 of its atom's shortest bond.", "A label such as Zr2 counts that element's sites, in the structure's order.", "The values with spin–orbit coupling rest on a further run, with no atom moved and the spins started along c. All the others leave it out."], "caution": "Some of these results are doubtful; see the notes after them.", "structure": {"cell": {"a": 3.358, "c": 14.385}, "sites": [["Zr", "2g", 0, 0, 0.3314], ["Zr", "2h", "1/3", "2/3", 0.1554], ["Au", "1a", 0, 0, 0], ["Sn", "1d", "1/3", "2/3", 0.5], ["C", "2i", "2/3", "1/3", 0.2443]], "relaxed_in": "r²SCAN", "starting_structure": "a calculated one from the Open Quantum Materials Database"}, "values": {"magnetic_order": "ferromagnetic", "kind_of_order_is_decided_in_this_method": false, "net_moment_μB_per_formula_unit": 0.52, "magnetisation_T": 0.043, "site_moments_μB": {"Zr2": 0.06, "Au": 0.04}, "spin_polarisation_at_fermi_level_percent": -3, "with_spin_orbit": {"net_spin_moment_μB_per_formula_unit": 0.57}, "without_it_on_the_same_k_points": {"net_spin_moment_μB_per_formula_unit": 0.74}}, "ground_state": {"method": "r²SCAN", "program": "dft", "energy_above_hull_meV_per_atom": 44}, "notes_on_the_results": {"notes": ["The polarisation is averaged over about 0.1 eV, and is negative since it favours the minority spin.", "The magnetic order is undecided, since a rougher run with opposed spins, which are slight within the atomic spheres, ended near or below parallel spins and wasn't followed up. The values are for the lowest of the other states. DFT often gives a metal weak moments that the real one lacks, so this one's may not be real.", "No state is clearly lower than this one, of those found from six collinear starts. One rougher run, whose opposed spins are slight within the atomic spheres, ended 0.3 meV per magnetic atom below parallel spins, and isn't counted among the other states. The atoms that count as magnetic here are half of the Zr and all of the Au.", "Its states at the Fermi level have no value with spin–orbit coupling, since the ground state and the further runs with it and without it don't all have the same net moment, which may or may not be the coupling's doing."]}}